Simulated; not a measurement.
{"formula": "SrSi6", "space_group": "Cmcm", "property": "optical response and colour of a metal", "method": {"name": "r²SCAN", "program": "dft", "known_error": "In our tests on 21 metals, its reflectance near 633 nm missed the measured one by 4 percentage points in the median, but by 19 to 28 in copper, TiN and AuAl₂, and in an earlier test by 38 in VN."}, "notes": ["The spectrum is that of independent particles, without local fields or spin–orbit coupling. The free electrons' damping isn't calculated, but taken as 0.1 eV. The transitions between bands are smeared by 0.1 eV, and their lifetimes, which would smooth peaks and dips, are left out.", "A reflectance is a flat surface's at normal incidence, and the colour is that of its mirror reflection in daylight. They and ε are means over polarisations. The film is free-standing and has that mean ε, and the sunlight is AM1.5G. The sphere is far smaller than the wavelength, and a value for a range is a mean over photon energy. The dip is the lowest clear local minimum from 390 to 750 nm, and its place is only rough.", "The lowest plasmon is taken as the first energy at which ε₁ rises through zero with an ε₂ under 2, or under 5 if that zero is sharp. The strongest peak of energy loss can lie far higher. Over 8 eV ε₁ often grazes zero, so the plasmon can be many eV wide, and another zero could have counted. Its energy hasn't been tested against measurement."], "structure": {"cell": {"a": 4.471, "b": 10.271, "c": 11.758}, "sites": [["Sr", "4c", 0, 0.227, 0.25], ["Si", "8f", 0, 0.0581, 0.6479], ["Si", "8f", 0, 0.2533, 0.5383], ["Si", "8f", 0, 0.4774, 0.5998]], "relaxed_in": "r²SCAN", "starting_structure": "a calculated one from the Materials Project"}, "values": {"unscreened_plasma_energy_of_free_electrons_eV": 4.67, "least_unscreened_plasma_energy_over_polarisations_eV": 2.17, "polarisation_of_plasmon_and_onset": "along a", "lowest_plasmon_eV": 15.5, "interband_onset_eV": null, "reflectance_percent": {"450 nm": 53, "550 nm": 45, "633 nm": 43, "650 nm": 43}, "permittivity_at_633_nm": {"ε1": 14, "ε2": 10}, "dip_in_reflectance": {"wavelength_nm": 610, "reflectance_percent": 43}, "interband_ε2": {"0.5 eV": 28, "0.75 eV": 14, "1 eV": 11, "1.25 eV": 6.5, "1.5 eV": 6.8, "2 eV": 10, "3 eV": 30, "5 eV": 11}, "colour_CIELAB": {"L*": 73, "a*": 1, "b*": -8, "C*": 8}, "sunlight_absorbed_by_an_opaque_piece_percent": 49, "daylight_through_a_10_nm_film_percent": 27, "width_of_hyperbolic_range_eV": 0.4, "absorption_of_a_small_sphere_in_water_um2_per_um3": {"400 to 700 nm": 7.3, "700 to 1350 nm": 4.6}, "mean_interband_ε2_from_800_to_2500_nm": 12}, "ground_state": {"method": "r²SCAN", "program": "dft", "energy_above_hull_meV_per_atom": 105, "magnetic_order": "none"}, "notes_on_the_results": {"notes": ["The free electrons' plasma energy is 4.67 eV (7.4 along a, 2.2 along b and 2.4 along c). The plasmon is given for light polarised along a, where the crystal conducts best. That polarisation's ε₁ first rises through zero at 1.90 eV, but with an ε₂ of 11 that is too damped to count as a plasmon. The lowest zero that is sharp, or has little loss, is the plasmon at 15.50 eV.", "Up to 8 eV, the mean ε₂ of the transitions between bands has a local peak of 29 at 3.0 eV. For light polarised along a, the ε₂ of the transitions between bands is already over 1 at 0.3 eV, the lowest energy that is looked at, so no onset is given. A clear window, in which it stays under 1 just above the plasmon, is looked for only where the plasmon lies under 5 eV.", "At 633 nm, depending on the polarisation, it reflects 41% along a, 45% along b and 42% along c, a contrast of 4 points.", "Between 0.5 and 5 eV, a small sphere of it in water absorbs with its most prominent peak at 1.82 eV, where its cross-section for each volume is 7.9 μm² per μm³ and ε is −1.7 + 10i for the polarisation that absorbs most. By 5 eV that cross-section has risen further, to 38. The sphere's plasmon needs ε₁ near −3.5 and a small ε₂.", "From 1.09 eV to 1.49 eV the crystal is hyperbolic: ε₁ is negative for one polarisation and positive for another, and in both larger in size than ε₂. The loss matters least at 1.32 eV, where ε is −19 + 8.7i along a, 15 + 7.2i along b and 11 + 6.2i along c. Its lower end is set by the positive ε₁, and just beyond it ε is 11 + 11i along b. Its upper end is set by the negative ε₁, and just beyond it ε is −9.5 + 9.7i along a."]}, "run_times": {"this_property": ["r²SCAN single point with independent-particle optics (14 atoms, 240 k-points, 88 empty bands): 20 min on 4 vCPUs (AMD EPYC)."]}}